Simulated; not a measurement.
{"step": "Rh(CH3)(PF3)2* → Rh(PF3)2* + CH3*", "face": "RhAl(110)", "about": "Part of a network of reactions for the thermal atomic layer deposition of RhAl on itself. The slab was cut from the crystal at rev-vdW-DF2's lattice (a = 2.990 Å), and is 6.4 Å thick, with its lowest 50% of atoms held and Al and Rh outermost. In rev-vdW-DF2 it had the lowest surface energy of 8 endings of 5 low-index faces that aren't polar, each in its smallest cell, at chemical potentials midway between those of the film's equilibria with its two neighbouring solids. In rev-vdW-DF2's tests of this slab with Cl, CO and an adatom, a finer k-mesh than the energies' moved an energy of adsorption by up to 0.04 eV (2.3%), a wider cell (where the site was the same) by 0.009 eV (0.5%), and more held layers by 0.06 eV (3.7%), where the percentages are of those energies' mean size.", "method": "Plane-wave PAW DFT in our DFT code. rev-vdW-DF2 made the structures and vibrations, from starts that learned potentials proposed, and r²SCAN+rVV10, optB88-vdW and RPBE are single points on those structures. optB88-vdW is close kin to rev-vdW-DF2, so their agreement shows little, and RPBE has no dispersion, so it binds large fragments too weakly. A star marks what is adsorbed. Each fragment is alone in its cell on a clean face, where a film that grows is crowded and rough. Energies are electronic, with no zero-point energy unless they say so. The slab is Al56Rh56, with its lowest 56 atoms held, in a cell of 1.77 nm² by 25 Å, with a dipole correction. Its k-mesh is 2×2 shifted for structures and 2×2 shifted for energies, which are extrapolated from a Gaussian smearing of 0.2 eV. Each energy had a search for lower electronic states. rev-vdW-DF2's also tested for a magnet, and the other methods have spin only where it found one. Wavenumbers are with the slab held still, so by the reduced mass the stretch of a bond to one of its atoms is too low, by up to about half where that atom is much the lighter. Reactants and products are each at their lowest found, and apart, from runs that aren't among those timed here. Atoms count as bonded within 1.22 times the sum of their covalent radii plus 0.1 Å, and hollows of different stacking aren't told apart.", "search": "The learned potential PET-MAD began 18 scans and 40 guesses with the bonds half made, and refined the lowest, which it also tried at 24 other places. Another learned potential climbed from 32 copies of the lowest tops. DFT tried 3 of the lowest paths, and a lower one may exist. Moves between sites and conformers are taken to be faster than the step. One calculator jumped between all these structures, which is the likely cause of any warning on its trajectory's energy.", "known_errors": ["Against 15 barriers of small molecules on Ru, Rh, Ir and NiAl, derived from measurements (three are those of functionals that match molecular beams, one of them RPBE), the mean absolute error was 0.41 eV (46% of the mean size) in rev-vdW-DF2, 0.50 (55%) in r²SCAN+rVV10, 0.35 (39%) in optB88-vdW and 0.16 (18%) in RPBE. On average rev-vdW-DF2 put the 7 from the gas 0.56 eV (77%) too low, the 5 splittings on the surface 0.29 eV (31%) too low and the 3 recombinations 0.28 eV (22%) too high. In rev-vdW-DF2, 29 differences between them of over 0.2 eV (0.87 on average) were 58% off, and 86% had the right sign. So rev-vdW-DF2 missed our pass mark (0.2 eV and 25%, with differences under 50% off and 85% right in sign). RPBE met it. Trends between faces are barely tested. No measured case had a halogen, a precursor or a large ligand, or was on Mo or a silicide.", "In all 26 whole reactions that were checked against tabulated enthalpies (of metal halides, carbonyls and RuO₄), all four methods put the way from the gaseous precursor to the film too far uphill, by a mean 1.6 to 1.9 eV a molecule (47% to 57% of the mean size). Their spread doesn't show this error, and how it's shared among the steps is unknown.", "A random 162 steps were searched again on PET-MAD alone, about three times as hard and from another seed. In rev-vdW-DF2 its top was over 0.1 eV lower (about 14% of a typical barrier) in 24, and that much higher in 11. Only 10 of the lower ones were converged saddles that lead to the products, and those were at most 0.5 eV lower.", "As a test of the program alone, VASP made r²SCAN+rVV10 single points on the same structures for 1099 steps of smaller fragments without spin. Its barriers differed from our DFT code's by a mean 0.004 eV (0.6% of their mean size), and by at most 0.03."], "outcome": "The top is a saddle that was converged on DFT's forces, with a negative curvature along its mode. DFT relaxations from its two sides gave the structures before and after it. Those could stop at 0.05 eV/Å, so either may be a shelf and no true minimum.", "top_above_the_reactants_eV": {"rev-vdW-DF2": 0.12, "r²SCAN+rVV10": 0.1, "optB88-vdW": 0.15, "RPBE": 0.15, "range": "0.05 eV, 38% of their mean size (0.05 eV without RPBE)"}, "reaction_energy_eV": {"rev-vdW-DF2": -0.59, "r²SCAN+rVV10": -0.69, "optB88-vdW": -0.54, "RPBE": -0.57, "range": "0.15 eV, 25% of their mean size (0.15 eV without RPBE)", "signs": "agree"}, "rates": {"about": "By transition-state theory, at kT/h over the highest in free energy of the top and the two sides, with no tunnelling, diffusion or count of equivalent paths. Where two fragments meet, a constant is per site, and is to be multiplied by both coverages. The adsorbate's atoms vibrate harmonically on a rigid slab, with imaginary modes and those under 50 cm⁻¹ raised to that, which understates the entropy of what is loosely bound.", "°C": [200, 300, 400], "forward": {"rev-vdW-DF2_zero_point_change_to_the_top_eV": -0.06, "rev-vdW-DF2_prefactor_over_the_top_at_300_°C_per_s": "3.3e+12", "log10_rate_constant_per_s": {"rev-vdW-DF2": [11.8, 11.9, 12.0], "r²SCAN+rVV10": [12.0, 12.1, 12.2], "optB88-vdW": [11.5, 11.7, 11.8], "RPBE": [11.5, 11.7, 11.8], "range": [0.5, 0.4, 0.4], "range_without_RPBE": [0.5, 0.4, 0.4]}}, "backward": {"rev-vdW-DF2_zero_point_change_to_the_top_eV": 0.0, "rev-vdW-DF2_prefactor_over_the_top_at_300_°C_per_s": "5.5e+12", "log10_rate_constant_per_s": {"rev-vdW-DF2": [5.1, 6.5, 7.4], "r²SCAN+rVV10": [4.4, 5.8, 6.9], "optB88-vdW": [5.4, 6.7, 7.6], "RPBE": [5.0, 6.4, 7.4], "range": [1.0, 0.9, 0.7], "range_without_RPBE": [1.0, 0.9, 0.7]}}}, "in_rev-vdW-DF2": {"apart": {"Rh(CH3)(PF3)2*": "Rh to 2 Al and 2 Rh", "Rh(PF3)2*": "Rh to 2 Al and 2 Rh", "CH3*": "C to 1 Al and 2 Rh"}, "along_the_path": {"before": {"eV_against_the_top_on_the_structures_mesh": -0.02, "parting_Rh1–C2_Å": 2.48, "bonded": "Rh to 2 Al and 2 Rh; C to 1 Rh"}, "top": {"eV_against_the_top_on_the_structures_mesh": 0.0, "parting_Rh1–C2_Å": 2.76, "bonded": "Rh to 2 Al and 2 Rh; C to 1 Rh"}, "after": {"eV_against_the_top_on_the_structures_mesh": -0.14, "parting_Rh1–C2_Å": 3.48, "bonded": "Rh to 2 Al and 2 Rh; C to 1 Al and 1 Rh; H to 1 Al"}}, "at_the_top": {"bonds_to_the_slab_Å": {"Rh1–Al(s)": [2.43, 2.55], "Rh1–Rh(s)": [2.81, 3.01], "C2–Rh(s)": [2.19]}, "own_bonds_Å": {"Rh1–P7": 2.24, "F6–P7": 1.58, "P7–F8": 1.58, "P7–F9": 1.6, "Rh1–P11": 2.18, "F10–P11": 1.59, "P11–F12": 1.59, "P11–F13": 1.58}, "bader_charge_e": -1.12, "bader_charges_e": {"Rh1": -0.76, "C2": -0.26, "F6": -0.81, "P7": 2.36, "F8": -0.79, "F9": -0.81, "F10": -0.82, "P11": 2.38, "F12": -0.79, "F13": -0.81}, "work_function_eV": {"clean": 5.02, "with_it": 5.16}, "d_band_centre_of_the_bonded_atoms_when_clean_eV": -1.62, "largest_move_of_a_slab_atom_Å": 0.15, "wavenumbers_cm-1": "73i 25 36 38 44 49 66 81 92 120 139 163 176 193 215 235 271 277 327 334 345 363 387 469 491 660 691 761 780 784 798 809 823 1197 1348 1386 2632 2861 3014", "structure_Å": "Rh1 0.00 0.00 1.88; C2 -2.09 1.79 2.00; H3 -1.65 2.67 2.50; H4 -1.83 0.87 2.60; H5 -3.19 1.84 2.19; F6 2.70 1.39 3.21; P7 1.11 1.47 3.14; F8 0.84 1.44 4.70; F9 1.00 3.06 2.97; F10 0.00 -3.23 2.83; P11 0.57 -1.76 3.03; F12 0.25 -1.67 4.58; F13 2.10 -2.15 3.18; Al(s) -1.32 -1.05 -0.03; Al(s) 1.24 0.75 -0.08; Rh(s) -1.33 1.57 -0.04; Rh(s) 1.18 -1.89 -0.14"}}, "notes": ["Whatever has over nine atoms other than H is in a wider cell than the rest. Each energy is taken against its own cell's clean slab."], "run_times": ["a search for a fragment's poses with the learned potential PET-MAD (125 atoms): 868 s on 16 vCPUs (AMD EPYC).", "a search for a step's saddles with the learned potential PET-MAD (125 atoms): 2,293 s on 16 vCPUs (Intel Xeon).", "rev-vdW-DF2 search for a saddle and its ends in our DFT code, with the learned potential PET-MAD choosing the steps, 2 runs (125 atoms): 1,023 to 2,930 s each on 16 vCPUs (AMD EPYC, Intel Xeon).", "rev-vdW-DF2 relaxation of a slab in our DFT code (112 atoms): 67 s on 16 vCPUs (AMD EPYC).", "rev-vdW-DF2 single point on a slab in our DFT code, with a search for lower electronic states, 3 runs (112 to 125 atoms): 44 to 1,242 s each on 16 vCPUs (AMD EPYC, Intel Xeon).", "r²SCAN+rVV10 single point on a slab in our DFT code, with a search for lower electronic states, 2 runs (112 to 125 atoms): 197 to 207 s each on 16 vCPUs (AMD EPYC).", "optB88-vdW single point on a slab in our DFT code, with a search for lower electronic states, 2 runs (112 to 125 atoms): 58 to 242 s each on 16 vCPUs (AMD EPYC, Intel Xeon).", "RPBE single point on a slab in our DFT code, with a search for lower electronic states, 2 runs (112 to 125 atoms): 39 to 45 s each on 16 vCPUs (AMD EPYC).", "searches for saddles and their ends with a learned potential, and not DFT (125 atoms): 26 s on one shared H100.", "rev-vdW-DF2 force constants of an adsorbate by finite differences in our DFT code, 3 runs (125 atoms): 710 to 1,527 s each on 16 vCPUs (AMD EPYC, Intel Xeon)."]}